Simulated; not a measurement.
{"formula": "BP", "space_group": "F-43m", "property": "point defect", "of": {"defect": "Be on B's site"}, "method": {"name": "r²SCAN supercell at one k-point, searched from several starting structures in PBEsol, corrected for its size, and set against HSE06's band edges, with the energies of the states that are stable or nearly so from a larger supercell of 128 atoms", "program": "VASP 6.6.1, with our DFT code for the band edges and the permittivity, and pydefect 0.10.1 for the correction", "known_error": "Twenty-four acceptors' levels were 0.26 eV from measured ones on average, and mostly too deep; formation energies were 0.5 eV off for Schottky and Frenkel pairs, nearly all in halides, and a like calculation of neutral oxygen vacancies was 0.8 eV off; those tests had no larger supercell, with which 21 acceptors' error fell from 0.22 to 0.16 eV."}, "notes": ["Charges from +1 to −1 were calculated, in a supercell of 54 atoms whose images lie 9.6 Å apart. There, at one mean-value k-point, away from Γ, VASP relaxed six defect structures with PBEsol, and then, with r²SCAN, the best at each charge that the defect held. A relaxation stops, often at its first step in the second functional, once it is predicted to gain under 4 meV more in the first or 8 meV in the second, and that gain is counted. One that runs out of steps may have up to 50 meV left. The size correction (after Kumagai and Oba) uses a static permittivity of 8.8.", "The remaining notes are on the crystal's structure and ground state.", "The gap in r²SCAN is typically 20 to 30% too narrow, by our tests."], "caution": "Some of these results are doubtful; see the notes after them.", "values": {"host_band_gap_eV": 1.96, "stable_charges": [0, -1], "transition_levels": [{"charges": "0/-1", "above_valence_band_eV": 0.21, "below_conduction_band_eV": 1.76, "kind": "probably a shallow acceptor"}], "formation_energy_with_fermi_level_at_valence_band_top_eV": {"0": 1.59, "-1": 1.8}, "formation_energy_with_fermi_level_in_mid_gap_eV": 0.82, "growth_for_these_energies": {"favours_the_defect": "most", "chemical_potentials_from_elements_at_0_K_eV": {"Be": -0.23, "B": -0.48}, "in_equilibrium_with": ["solid Be₃P₂ (structure by analogy)", "solid BeP₂ from the Materials Project"]}, "unpaired_electrons": {"0": 1, "-1": 0}}, "structure": {"cell": {"a": 4.537}, "sites": [["B", "4a", 0, 0, 0], ["P", "4c", 0.25, 0.25, 0.25]], "relaxed_in": "r²SCAN", "starting_structure": "a measured one from the Crystallography Open Database"}, "ground_state": {"method": "r²SCAN", "program": "our DFT code", "energy_above_hull_meV_per_atom": 0, "magnetic_order": "none"}, "notes_on_the_results": {"notes": ["Aligned by the mean electrostatic potential, HSE06's valence-band top lies 0.39 eV below r²SCAN's, and its conduction-band bottom 0.13 eV above r²SCAN's, whose gap is 1.44 eV with the supercell's settings. Unless it is said below, a deep level stays put while those edges move, so its depth changes by that edge's shift.", "With r²SCAN, VASP also relaxed the states that are stable or nearly so in a larger supercell, of 128 atoms whose images lie 12.8 Å apart, and corrected them likewise. That changed their energies by −0.10 eV at +1, −0.05 eV at 0 and −0.06 eV at −1. The results include those changes, while the structures, the relaxation that follows a capture and any other state's energy are the first cell's. Counting from the valence-band top, the first cell alone gave (0/−1) at 0.22 eV.", "At a charge of 0 the hole has a wide orbital made of the band's own states, so that hole's energy is counted from the valence-band top, and moves with it from r²SCAN to HSE06.", "At a charge of −1, it has 4 P at 2.02 Å, where B had 4 P at 1.96 Å. At a charge of 0, with one unpaired electron and 34% of the atoms' spin on three P, one Be and two B, it has 4 P at 2.02 to 2.04 Å, where B had 4 P at 1.96 Å.", "The following capture's numbers are only for information, and aren't settled, since a carrier has a wide orbital, which so small a cell confines. At a charge of 0 the defect can capture an electron from the conduction-band bottom, which frees 1.76 eV. The atoms then move, by 0.3 amu^½ Å in mass-weighted distance, and give 0.07 eV to phonons, so the emission peaks at 1.68 eV. They relax too little within the cell for the phonons' energy to be told from noise, but by a classical estimate the band is 0.14 eV wide at half its height at 300 K. As it came, that energy is 95 meV, for a Huang–Rhys factor of 0.8, which is only for information. The two states' parabolas cross 9.8 eV up, which is the classical barrier to capture without light. Any error in HSE06's gap passes into these energies.", "With the Fermi level at the valence-band top, the formation energy is 1.66 eV at a charge of +1. By these runs that charge is never stable, and in a larger cell the defect may not keep it.", "With the Fermi level less than 0.17 eV below the conduction-band bottom its energy is below zero, so it would form until it had pushed the Fermi level back.", "The level (0/−1) is probably shallow, since nearly all of its depth is the correction for the cell's size. Only the nearest neighbours are listed, so longer bonds may be left out."]}, "run_times": {"this_property": ["Our DFT code, r²SCAN single point (2 atoms, 7×7×7 k-mesh): 2 s on 4 vCPUs (AMD EPYC).", "Our DFT code, HSE06 single point with band energies (2 atoms, 9×9×9 k-mesh, bands at 3 k-points): 10 s on 16 vCPUs (AMD EPYC).", "Our DFT code, r²SCAN single point with band energies (2 atoms, 9×9×9 k-mesh, bands at 4 k-points): 2 s on 4 vCPUs (AMD EPYC).", "Our DFT code, r²SCAN DFPT Γ-point phonons, permittivity and Born charges with their ground state (2 atoms, 7×7×7 k-mesh, 7×7×7 k-mesh for the density and further k-points of its own for the field's response): 4 s on 4 vCPUs (AMD EPYC).", "pydefect, finite-size charge corrections, 10 runs: 2 s each on 4 vCPUs (AMD EPYC), summing to 20 s.", "Its runs, timed or not, include those on the perfect crystal, and any on an element, but not those behind its hull of competing phases."]}}